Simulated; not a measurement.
{"formula": "Cu2Al6O5(BO3)4", "space_group": "Cm", "property": "lattice thermal conductivity", "of": {"temperature_K": 600}, "method": {"name": "the phonons' Boltzmann equation with three-phonon, four-phonon and isotope scattering but none by spins, and wave-like tunnelling between branches, on forces from r²SCAN", "program": "The DFT code, phono3py 4.13 and FourPhonon 1.3, with our own scripts for the force constants", "known_error": "In our test of r²SCAN near 300 K on 7 crystals with such strongly damped phonons, it was typically a factor of 1.4 from the measured value, and mostly too low. None of those was a metal or a magnet, or held hydrogen."}, "notes": ["The crystal is taken as perfectly ordered, and any mixing of its elements on one kind of site, as in a solid solution, would usually lower the conductivity, and greatly if their masses differ widely.", "The conductivity is a mean over directions, for the perfect lattice as it is at 0 K, whether or not that survives to this temperature.", "The force constants were fitted to the forces in 70 randomly displaced supercells, with Born charges found by perturbation theory with PBEsol+U, on the crystal as relaxed in that, with a U of 7 eV on Cu.", "The strongest bonds set the cubic forces' share, which says little of a loosely held atom.", "The carriers' medians are weighted by the heat that each mode carries, and that of the free path needn't be the product of the other two. These medians follow whichever modes still carry the heat, so more scattering can raise them.", "Branches are counted from the lowest at each wavevector.", "The phonons' mesh has 210 wavevectors, and a listed mode's share of the heat is that of all its equivalent wavevectors together. The modes nearest Γ also stand for the longer waves that the mesh misses, so their shares, and those of the lowest frequencies, depend on the mesh. The four-phonon rates are sampled at random, so the lifetime and share of a mode that is scattered mostly that way can be far off.", "Tunnelling between branches is in the conductivity, and is left out of the shares of the heat and of the medians.", "An element's sites are numbered in the order in which the structure lists them.", "The heat capacity and the diffusivity too are the vibrations' alone.", "Wavevectors q are in the reciprocal axes of the conventional cell.", "The remaining notes are on the crystal's structure and ground state.", "r²SCAN can choose the wrong magnetic order, or give one to a crystal that really has none."], "caution": "Some of these results are doubtful; see the notes after them.", "structure": {"cell": {"a": 14.781, "b": 5.673, "c": 10.575, "beta": 134.33}, "sites": [["Cu", "2a", 0, 0, 0], ["Cu", "2a", 0.1571, 0, 0.9463], ["Al", "2a", 0.2129, 0, 0.3724], ["Al", "2a", 0.3706, 0, 0.319], ["Al", "4b", 0.4324, 0.251, 0.154], ["Al", "4b", 0.4403, 0.2484, 0.6641], ["B", "2a", 0.4194, 0, 0.8993], ["B", "2a", 0.6816, 0, 0.891], ["B", "2a", 0.6877, 0, 0.4194], ["B", "2a", 0.945, 0, 0.4176], ["O", "2a", 0.0433, 0, 0.2304], ["O", "2a", 0.2053, 0, 0.1961], ["O", "2a", 0.3346, 0, 0.1083], ["O", "2a", 0.3974, 0, 0.5162], ["O", "2a", 0.4261, 0, 0.775], ["O", "2a", 0.5592, 0, 0.2873], ["O", "2a", 0.8113, 0, 0.0342], ["O", "2a", 0.9412, 0, 0.5422], ["O", "2a", 0.9737, 0, 0.8003], ["O", "4b", 0.1148, 0.2952, 0.819], ["O", "4b", 0.2535, 0.2875, 0.4846], ["O", "4b", 0.417, 0.2046, 0.9647], ["O", "4b", 0.4442, 0.2883, 0.3512]], "relaxed_in": "r²SCAN", "starting_structure": "a calculated one from the Materials Project"}, "values": {"conductivity_W_per_m_K": 1.8, "conductivity_by_axis_W_per_m_K": {"a": 1.6, "b": 2.3, "c": 1.6}, "principal_conductivities_W_per_m_K": [1.6, 1.6, 2.3], "isotopically_pure_conductivity_W_per_m_K": 1.8, "conductivity_in_100_nm_grains_W_per_m_K": 1.7, "conductivity_by_axis_within_one_100_nm_grain_W_per_m_K": {"a": 1.4, "b": 2.2, "c": 1.4}, "frequency_below_which_heat_is_carried_in_100_nm_grains_cm-1": {"50%": 129, "90%": 548}, "percent_of_heat_by_the_lowest_three_branches_in_100_nm_grains": 45, "lattice_thermal_diffusivity_mm2_per_s": 0.57, "isochoric_heat_capacity_MJ_per_m3_K": 3.2, "heat_carriers": {"median_free_path_nm": 1.8, "median_speed_km_per_s": 3.7, "median_lifetime_ps": 0.7, "percent_of_heat_capacity_that_carries_half_the_heat": 0.62}, "frequency_below_which_heat_is_carried_cm-1": {"50%": 93, "90%": 538}, "percent_of_heat_by_frequency_cm-1": {"0 to 100": 53, "100 to 200": 10, "200 to 300": 10, "300 to 400": 9, "400 to 500": 5, "500 to 600": 7, "600 to 700": 3, "over 700": 3}, "percent_of_heat_by_branch": {"1": 18, "2": 28, "3": 6, "4": 4, "5": 2, "6": 1, "7 to 87": 42}, "modes_that_carry_the_most_heat": [{"branch": 1, "at": "q = (0, 0, 1/5)", "equivalent_wavevectors": 2, "frequency_cm-1": 46, "speed_km_per_s": 5.0, "lifetime_ps": 11, "percent_of_heat": 8.1}, {"branch": 2, "at": "q = (1/3, 0, 0)", "equivalent_wavevectors": 2, "frequency_cm-1": 52, "speed_km_per_s": 4.7, "lifetime_ps": 11, "percent_of_heat": 6.5}, {"branch": 1, "at": "q = (1/3, 0, −1/5)", "equivalent_wavevectors": 2, "frequency_cm-1": 39, "speed_km_per_s": 5.0, "lifetime_ps": 9.4, "percent_of_heat": 5.8}, {"branch": 2, "at": "q = (1/3, 0, −1/5)", "equivalent_wavevectors": 2, "frequency_cm-1": 39, "speed_km_per_s": 5.5, "lifetime_ps": 6.8, "percent_of_heat": 5.2}, {"branch": 3, "at": "q = (0, 0, 1/5)", "equivalent_wavevectors": 2, "frequency_cm-1": 71, "speed_km_per_s": 7.3, "lifetime_ps": 1.8, "percent_of_heat": 2.9}, {"branch": 2, "at": "q = (1/3, 0, −2/5)", "equivalent_wavevectors": 2, "frequency_cm-1": 65, "speed_km_per_s": 4.7, "lifetime_ps": 4.8, "percent_of_heat": 2.3}, {"branch": 2, "at": "q = (0, 1/7, 0)", "equivalent_wavevectors": 2, "frequency_cm-1": 44, "speed_km_per_s": 5.1, "lifetime_ps": 2.7, "percent_of_heat": 2.0}, {"branch": 2, "at": "q = (0, 1/7, 1/5)", "equivalent_wavevectors": 4, "frequency_cm-1": 64, "speed_km_per_s": 4.8, "lifetime_ps": 1.6, "percent_of_heat": 1.8}], "heat_capacity_weighted_anharmonic_linewidth_percent_of_frequency": 6.7, "cubic_forces_at_classical_thermal_displacements_percent_of_harmonic": 17, "four_phonon_percent_of_heat_carrying_phonons_scattering": 25, "tunnelling_percent_of_conductivity": 55}, "ground_state": {"method": "r²SCAN", "program": "dft", "energy_above_hull_meV_per_atom": 15, "magnetic_order": "antiferromagnetic"}, "notes_on_the_results": {"notes": ["The direction of the lowest principal value lies 14° from a.", "The forces are those of the antiferromagnetic state that was calculated, at 0 K. Its spins then have less symmetry than the crystal, so the fit averages the force constants over their domains, and misses the harmonic forces by 0.3%. Heat that the spins carry is left out, and so is their scattering of phonons. That scattering would lower the lattice's part, above all where the spins are disordered. In our test at 300 K, MnF₂, MnO and MnTe, and NiO and Fe₂O₃ with a U, came out at 0.7 to 1.4 times their measured conductivities, but Cr₂O₃ at 3.4 times.", "The conductivity would be 26% higher without four-phonon scattering, and unchanged in the relaxation-time approximation.", "Our own correction for the longest sound waves, which phono3py's mesh samples poorly, gives 7% of the conductivity.", "The grains' walls are taken to scatter every phonon. The conductivity in grains includes 1.00 W/(m K) of tunnelling, which was calculated again with the walls' scattering added to the modes' widths. The values by axis within one grain include tunnelling.", "Tunnelling isn't calculated again for the mean values without four-phonon scattering and with one isotope of each element, but is held at 1.00 W/(m K).", "By the fitted force constants, the lowest optical mode at Γ is 73 cm⁻¹, with 78% of its kinetic energy on Cu (42% on Cu2 and 35% on Cu1) and 13% on O; and the lowest mode of the waves that double the cell, at q = (1/2, 1/2, 0), is 36 cm⁻¹, with 91% of its kinetic energy on Cu (49% on Cu2 and 41% on Cu1). Under 40 cm⁻¹ the fit can be off by tens of cm⁻¹, and can hide a weak instability. A mode can be low because its atoms are heavy, so these shares needn't show which atom is held most loosely.", "At 600 K its phonons are strongly damped. Heat then also shifts their frequencies, which is left out, and can change the value by a third or more.", "A separate calculation of its harmonic spectrum, by frozen waves, found no imaginary mode at its own wavevectors.", "The remaining notes are on the crystal's structure and ground state.", "Without a U, the gap in r²SCAN of a compound with moments on an open d shell can be several times too narrow."]}, "run_times": {"this_property": ["Drawing of randomly displaced supercells: 11 s on 4 vCPUs (Intel Xeon).", "r²SCAN single point, 74 runs (spin-polarised): from 37 s (174 atoms, 4 k-points) to 5.0 min (290 atoms, 4 k-points) on 16 vCPUs, summing to 1.9 h.", "PBEsol+U single point, 3 runs (58 atoms, spin-polarised): from 19 s (18 k-points) to 43 s (72 k-points) on 16 vCPUs (AMD EPYC), summing to 98 s.", "PBEsol+U search for the lowest filling of the orbitals (58 atoms, 6 k-points, spin-polarised, light settings): 50 s on 4 vCPUs (AMD EPYC).", "PBEsol+U relaxation (58 atoms, 18 k-points, spin-polarised, 5 steps): 40 s on 16 vCPUs (AMD EPYC).", "PBEsol+U single point with band energies, 2 runs (58 atoms, 72 k-points, spin-polarised): 86 s (bands at 39 k-points) and 2.3 min (bands at 91 k-points) on 16 vCPUs (AMD EPYC).", "PBEsol+U DFPT permittivity and Born charges with their ground state (58 atoms, 36 k-points, further k-points of its own for the field's response, spin-polarised): 2.4 min on 16 vCPUs (AMD EPYC).", "phono3py and FourPhonon, phonon Boltzmann transport with three-phonon scattering and randomly sampled four-phonon processes, after a fit of force constants to given forces (29 atoms, 210 three-phonon q-points): 22 min on 32 vCPUs (AMD EPYC).", "Together these used 44 vCPU-hours."]}}